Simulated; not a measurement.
{"property": "adsorption energy", "adsorbate": "SiH2", "adsorbate_name": "silylene", "adsorbate_formula": "H2Si", "surface": "bare Ru(0001)", "series": ["Adsorption of SiHx on bare Ru(0001), changing the number of H", "Adsorption of SiH2 on the close-packed faces of bare metals, changing the metal", "Adsorption of SiH2 on the metals, nitrides and oxides that meet in selective deposition, changing the surface", "Adsorption of SiH2 on Ru(0001), changing how the surface is ended"], "definition": "The energy of the slab with one adsorbate, less those of the relaxed clean slab and the free adsorbate, so that a negative one means binding. It has no zero-point, thermal or spin–orbit term.", "method": "Plane-wave PAW DFT, with a dipole correction and Gaussian smearing of 0.2 eV, extrapolated to none. r²SCAN+rVV10 relaxed the slabs at a cutoff of 570 eV with a shifted 2×2 mesh, and their energies are single points with a shifted 3×3 mesh. rev-vdW-DF2, vdW-DF2 and RPBE each relaxed the lowest structure and its references again, with no search of its own (so a looser form may be lower in it) and with the slab scaled to its own lattice, at 510 eV (570 for vdW-DF2). The free adsorbate is in a box, at Γ with 0.01 eV of smearing. The DFT code's cutoffs are the middle of a smooth edge, and its single points have its search for lower electronic states. The slab's runs have no spin.", "slab": "The slab was cut from the bulk crystal, with 4 atomic layers. The lowest 2 are held at the bulk's places. Its cell has 64 Ru, and one adsorbate on one side, which is 0.99 per nm².", "search": "The learned potential PET-MAD with D3 and another learned potential proposed poses from 208 starts and 24 further moves. DFT took a few steps in 10 trials, and went on to relax 6. The search was for the whole molecule, and didn't look for its reactions, whose products may lie much lower. Starts were put in contact, so a barrier may lie between the gas and a structure here.", "known_errors": "Against 21 measured energies of atoms, CH₃, CO and NO on late transition metals, most at a higher coverage than ours, r²SCAN+rVV10 failed our check. It missed them by 0.55 eV on average (23% of their mean), always binding too strongly, and changes between like cases by 0.14 eV (38%). The other methods' errors in the energies were 20% in rev-vdW-DF2, 8% in vdW-DF2 and 8% in RPBE. For CO and NO alone r²SCAN+rVV10's error was 51%, and it put CO on another site on 4 of 5 metals where it is measured on top. None of those adsorbates had Si. Against the RPA on its own structures, on Cu, Ru, Mo and TiN, r²SCAN+rVV10 bound molecules more strongly by 0.42 eV on average (44%, in 38 cases), and atoms and radicals by 0.45 eV (12%, in 17). rev-vdW-DF2 did so by 21% and 13%. In 70 random cases, two searches that were at least as thorough as this one differed by over 0.05 eV in five (by up to 1.2 eV, or about 50%), and in a sixth only one of them found a minimum with the molecule whole. So a lower structure is missed in a few per cent or more. In 25 cases, 1.3 to 2 times the area moved the energy by 0.02 eV on average (1%), and 0.19 at most. On ten metallic faces two more held layers moved CO's and O's energies by 0.06 eV on average (2%), and by 0.13 at most.", "doubts": ["Some of these results are doubtful; see the notes after them."], "adsorption_energy_eV": {"r²SCAN+rVV10": -5.06, "rev-vdW-DF2": -4.56, "vdW-DF2": -3.43, "RPBE": -4.04}, "agreement": "The 4 functionals agree on the sign. They span 1.63 eV, or 32% of r²SCAN+rVV10's value.", "lower_product_from_another_start": {"about": "So in r²SCAN+rVV10 the whole adsorbate is at best metastable. The barrier to this wasn't calculated and may be high, and other products may lie lower.", "binding": "It is split into SiH (bonded to the surface's Ru) and H (bonded to the surface's Ru). Within the adsorbate 1 Si–H bond opened.", "energy_from_the_same_zero_eV": {"r²SCAN+rVV10": -5.3, "rev-vdW-DF2": -4.8, "vdW-DF2": -3.61, "RPBE": -4.25}}, "in_r²SCAN+rVV10": {"geometry": {"about": "A bond here is a distance within 0.4 Å of the sum of two covalent radii, or 0.3 Å with H.", "binding": "Its Si is bonded to 3 Ru of the surface; 1 of its H is bonded to 1 Ru of the surface.", "bonds_to_the_surface": {"adsorbate Si (which had bonds to 2 H) to surface Ru": {"ang": [2.36, 2.37, 2.38], "bond_index_ICOBI": [0.63, 0.63, 0.4]}, "adsorbate H (which had bonds to 1 Si) to surface Ru": {"ang": [1.69], "bond_index_ICOBI": [0.37]}}, "height_of_its_lowest_Si_over_the_outermost_Ru_ang": 1.8, "its_most_changed_bonds_free_and_adsorbed_ang": {"Si–H": [[1.523, 1.806], [1.523, 1.487]]}, "angles_free_and_adsorbed_deg": {"at its bonded Si": [[90.8], [91.6]]}, "largest_move_in_the_slab_but_for_H_ang": {"Ru": 0.08}, "shortest_distance_to_its_periodic_images_ang": 9.27}, "parts_of_the_energy_eV": {"straining_the_slab": 0.14, "straining_the_adsorbate": 0.42, "joining_the_two_in_those_shapes": -5.62}, "rVV10's_term_within_the_whole_eV": -0.26, "bader_charges_e": {"net_on_the_adsorbate's_atoms": 0.32, "at_its_closest_bonds_before_and_after": {"adsorbate Si (which had bonds to 2 H)": [1.39, 1.36], "adsorbate H (which had bonds to 1 Si)": [-0.7, -0.39], "surface Ru": [-0.06, -0.23]}}, "dipole_of_the_free_adsorbate_debye": 0.19, "work_function_clean_and_covered_eV": [5.15, 4.98], "d_band_centre_of_the_clean_site_from_the_fermi_level_eV": {"Ru": -1.59}, "vibrations": {"about": "Harmonic and unscaled. The slab is fixed but for atoms bonded to the adsorbate (unless 6.5 or more times as heavy as their partner), so some modes are partly the slab's. The zero-point change is with all of it fixed. The adsorbed list has only modes with over 12% of their kinetic energy on the adsorbate. Modes against the surface are rough, and those under 100 cm⁻¹ aren't listed.", "free_per_cm": [2041, 2038, 1010], "adsorbed_per_cm": [2186, 1730, 831, 556, 470, 419, 402, 247, 245, 135, 131], "change_of_zero_point_energy_on_adsorption_eV": 0.11}, "other_relaxed_structures": [{"binding": "Its Si is bonded to 3 Ru of the surface; 2 of its H are each bonded to 1 Ru of the surface.", "closest_bonds": ["adsorbate Si (which had bonds to 2 H) to surface Ru, 2.32 Å", "adsorbate Si (which had bonds to 2 H) to surface Ru, 2.42 Å"], "energy_from_the_same_zero_eV": -4.78}], "structure": {"about": "In Å, from the slab's nearest atom, with z along the outward normal.", "cell_ang": [[10.788, 0.0, 0.0], [-5.394, 9.343, 0.0], [0.0, 0.0, 23.0]], "adsorbate": ["Si 0.00 1.64 1.73", "H 0.00 -0.17 1.68", "H 0.00 1.64 3.22"], "nearest_atoms_of_the_slab": ["Ru 0.00 0.00 0.00", "Ru 1.38 2.40 -0.03", "Ru -1.37 2.40 -0.04", "Ru 1.36 -2.31 -0.07", "Ru -1.36 -2.32 -0.07", "Ru -2.73 0.04 -0.06", "Ru 2.73 0.04 -0.07", "Ru 0.00 4.73 -0.06", "Ru 0.01 -1.53 -2.14", "Ru 0.01 3.16 -2.12"]}}, "as_the_other_functionals_relaxed_it": {"rev-vdW-DF2": {"lattice_longer_by_percent": 0.5, "bond_from_its_Si_to_Ru_ang": 2.38}, "vdW-DF2": {"lattice_longer_by_percent": 3.6, "bond_from_its_Si_to_Ru_ang": 2.42}, "RPBE": {"lattice_longer_by_percent": 1.4, "bond_from_its_Si_to_Ru_ang": 2.39}}, "orbital_levels_from_the_vacuum_eV": {"about": "An empty level within 1.2 eV of the vacuum is left out.", "r²SCAN+rVV10": {"free_adsorbate": {"highest_filled": -6.02, "lowest_empty": -3.78}}}, "notes_on_the_results": {"doubts": ["It counts as whole, but has 1 Si–H bond stretched by over 18%, and so has gone part of the way to a reaction."]}, "runs_below": "They are those on the slab with its adsorbate, and any that ran out of memory. The references' had like inputs, and are left out with their warnings. The first steps were stopped after six on purpose, which the DFT code can call a failure.", "run_times": ["relaxations with a learned potential, and not DFT (67 atoms): 15 s on one shared H100.", "search for poses with the learned potential PET-MAD-S 1.6.0 and D3 (67 atoms): 283 s on 16 vCPUs (Intel Xeon).", "r²SCAN+rVV10 first steps from several poses in the DFT code, 3 runs (67 atoms): 295 to 438 s each on 8 vCPUs (AMD EPYC).", "r²SCAN+rVV10 relaxation (67 atoms): 217 s on 8 vCPUs (Intel Xeon).", "r²SCAN+rVV10 forces at displaced structures, for vibrations, in the DFT code (67 atoms): 1,571 s on 8 vCPUs (AMD EPYC).", "r²SCAN+rVV10 single point, 3 runs (67 atoms): 238 to 449 s each on 8 vCPUs (AMD EPYC).", "rev-vdW-DF2 relaxation, 2 runs (67 atoms): 66 to 155 s each on 8 vCPUs (AMD EPYC).", "rev-vdW-DF2 single point, 2 runs (67 atoms): 66 to 67 s each on 8 vCPUs (AMD EPYC).", "vdW-DF2 relaxation, 2 runs (67 atoms): 86 to 125 s each on 8 vCPUs (AMD EPYC).", "vdW-DF2 single point, 2 runs (67 atoms): 82 to 94 s each on 8 vCPUs (AMD EPYC).", "RPBE relaxation, 2 runs (67 atoms): 58 to 77 s each on 8 vCPUs (AMD EPYC).", "RPBE single point, 2 runs (67 atoms): 62 s each on 8 vCPUs (AMD EPYC)."]}